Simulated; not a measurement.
{"formula": "Ta2Ni3Se8", "space_group": "Pbam", "property": "elastic stiffness", "method": {"name": "r²SCAN, from the stresses under strains of about 1% with the atoms relaxed, at 0 K", "program": "dft", "known_error": "In our tests of r²SCAN on semiconductors and insulators without moments, the bulk modulus was typically 6% from the measured one (167 crystals), and the shear modulus 4%, mostly too high (57)."}, "notes": ["The constants are the independent ones, in Voigt's notation, with x along a and y in the plane of a and b.", "The first three moduli are a polycrystal's, as Hill's means of Reuss's and Voigt's bounds, and they give the sound speeds and the Debye temperature. The hydrostatic bulk modulus is a single crystal's, in the limit of zero pressure. The minimum conductivity is Cahill's estimate of what vibrations alone would carry in the same solid fully disordered, at high temperature, and isn't the crystal's.", "An elastically stable crystal can still have unstable vibrations.", "The values leave out spin–orbit coupling."], "values": {"bulk_modulus_GPa": 32.2, "shear_modulus_GPa": 24.9, "young_modulus_GPa": 59.5, "poisson_ratio": 0.19, "elastically_stable": true, "elastic_constants_GPa": {"C11": 38.4, "C12": 12.3, "C13": 10.6, "C22": 63.1, "C23": 14.7, "C33": 154, "C44": 15.8, "C55": 19.7, "C66": 30.9}, "density_g_per_cm3": 6.92, "hydrostatic_bulk_modulus_GPa": 27.6, "bulk_modulus_bounds_GPa": [27.6, 36.7], "shear_modulus_bounds_GPa": [22.1, 27.8], "universal_anisotropy_index": 1.6, "bulk_over_shear_modulus": 1.29, "young_moduli_along_x_y_z_GPa": [35.6, 58.3, 149], "linear_compressibilities_along_x_y_z_per_TPa": [21.5, 10.7, 3.99], "longitudinal_sound_speed_km_per_s": 3.08, "transverse_sound_speed_km_per_s": 1.9, "mean_sound_speed_km_per_s": 2.09, "debye_temperature_K": 224, "minimum_lattice_thermal_conductivity_W_per_m_K": 0.49}, "structure": {"cell": {"a": 10.811, "b": 14.972, "c": 3.47}, "sites": [["Ni", "2a", 0, 0, 0], ["Ni", "4g", 0.1502, 0.2718, 0], ["Ta", "4h", 0.19, 0.8743, 0.5], ["Se", "4g", 0.0145, 0.8445, 0], ["Se", "4g", 0.2145, 0.0013, 0], ["Se", "4h", 0.075, 0.3638, 0.5], ["Se", "4h", 0.2308, 0.7081, 0.5]], "relaxed_in": "r²SCAN", "starting_structure": "a calculated one from the Materials Project"}, "ground_state": {"method": "r²SCAN", "program": "dft", "energy_above_hull_meV_per_atom": 0, "magnetic_order": "none"}, "notes_on_the_results": {"notes": ["The remaining notes are on the crystal's structure and ground state.", "At its size, the gap in r²SCAN is typically 20 to 40% too narrow, by our tests, and can be under half the real one."]}, "run_times": {"this_property": ["r²SCAN relaxation in a fixed cell for the elastic constants, 4 runs (26 atoms, 96 k-points): from 36 s (3 steps) to 1.8 min (4 steps) on 16 vCPUs, summing to 5.1 min.", "r²SCAN relaxation in a fixed cell for the elastic constants, 3 runs (26 atoms, 96 k-points): from 4.5 min (4 steps) to 6.5 min (5 steps) on 4 vCPUs (Intel Xeon 6975P-C), summing to 16 min.", "r²SCAN single point for the elastic constants (26 atoms, 96 k-points): 1.7 min on 4 vCPUs (Intel Xeon Platinum 8259CL).", "Together these used 2.6 vCPU-hours."]}}